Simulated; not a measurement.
{"formula": "La3Te4", "space_group": "I-43d", "property": "relaxed structure and ground state", "method": {"name": "LDA", "program": "dft", "in_general": "The crystal is relaxed with density functional theory in a plane-wave PAW code, using LDA, the local density approximation, with spin. DFT starts from a learned potential's guess (PET-MAD or PET-OMat) where that lies near the starting structure, and from the starting structure too where the guess goes far. A few collinear magnetic orders are tried wherever a moment survives, and the relaxation keeps the starting symmetry unless such an order lowers it. All this is at 0 K, for perfectly ordered crystals, without zero-point energy, spin–orbit coupling, a Hubbard U or long-range dispersion forces.", "caveats": ["Its PAW files were made for PBE, and in tests two programs' LDA formation energies typically differed by 0.01 eV per atom, and by 0.02 in oxides."]}, "structure": {"cell": {"a": 9.45}, "sites": [["La", "12a", 0.375, 0, 0.25], ["Te", "16c", 0.0775, 0.0775, 0.0775]], "relaxed_in": "LDA", "starting_structure": "a measured one from the Crystallography Open Database", "before_relaxation": {"space_group": "I-43d", "cell": {"a": 9.619}, "sites": [["La", "12a", 0.375, 0, 0.25], ["Te", "16c", 0.083, 0.083, 0.083]]}}, "values": {"volume_Å3_per_atom": 30.14, "density_g_per_cm3": 7.3, "formation_energy_eV_per_atom": -1.636, "band_gap_eV": 0.0, "magnetic_order": "none"}, "measured": ["Measured at an unlisted temperature: a = 9.619 Å (Inorganic Materials (USSR) 1, 943, 1965; COD 1537887). The relaxed volume is 5.2% smaller. In the measured cell, the relaxed fractional coordinates put every atom within 0.10 Å of its measured place."], "notes_on_the_results": {"notes": ["Relaxed La₃Te₄: space group I-43d, 14 atoms in the primitive cell, 30.14 Å³ per atom, 7.30 g/cm³", "Neighbours: La has 8 Te (4 at 3.21 and 4 at 3.33 Å). Te has 6 La (3 at 3.21 and 3 at 3.33 Å).", "DFT ends in this structure both from the starting structure and from a learned potential's guess.", "Formation energy: −1.636 eV per atom, from double hcp La (space group P6_3/mmc) and trigonal Te (space group P3_121).", "Magnetism: no moments. No lower state came from starting with parallel or opposed spins.", "Band gap (LDA): none, so it is a metal. The density of states at the Fermi level, averaged over about 0.1 eV, is 0.88 per eV per atom."]}, "run_times": {"this_calculation": ["LDA single point, 10 runs (14 atoms): from 16 s (6×6×6 k-mesh) to 65 s (5×5×5 k-mesh, spin-polarised, light settings) on 4 vCPUs, summing to 5.0 min.", "LDA single point, 3 runs (spin-polarised, light settings): from 23 s (14 atoms, 5×5×5 k-mesh) to 4.3 min (28 atoms, 64 k-points) on 16 vCPUs (AMD EPYC), summing to 5.6 min.", "LDA relaxation, 2 runs (14 atoms, 5 steps): 39 s (32 k-points) and 64 s (5×5×5 k-mesh) on 4 vCPUs (AMD EPYC).", "LDA single point with band energies, 2 runs (14 atoms, 5×5×5 k-mesh, bands at 29 k-points): 41 to 46 s each on 4 vCPUs (AMD EPYC).", "Together these used 2.0 vCPU-hours."]}}